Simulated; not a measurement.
{"material": "amorphous Ge₅Te₆₆Se₂₉", "nominal_atomic_percent": {"Ge": 5.0, "Se": 29.0, "Te": 66.0}, "how_its_cells_were_made": "A learned potential (a NEP) cooled 6 melts of about 100 atoms (starting temperature 1200 K) at 0.7 K/ps, under 0.3 GPa, and another, PET-MAD, annealed them. VASP, in r²SCAN+rVV10 without spin, then relaxed each glass's atoms and volume at 0 K. The melts were cooled under a load, which was chosen to bring six trial glasses near their measured densities. So fast a quench leaves more disorder than a real glass has, and the composition may really crystallise or unmix.", "cell": "Number 1 of 6. One cell's values scatter about the glass's.", "atoms_in_the_cell": {"Ge": 5, "Se": 29, "Te": 66}, "structure": {"method": "A learned potential's quench, last relaxed in r²SCAN+rVV10 by our DFT code.", "cubic_cell_side_angstrom": 15.217, "positions_angstrom": {"Ge": [[9.84, 2.31, 6.23], [1.15, 4.62, 9.64], [0.85, 7.35, 11.09], [11.74, 8.01, 9.42], [12.01, 5.21, 6.63]], "Se": [[6.64, 5.29, 8.25], [10.87, 5.42, 4.52], [10.44, 12.58, 3.35], [14.87, 2.85, 10.14], [0.07, 6.62, 8.94], [2.6, 8.91, 10.67], [6.59, 3.79, 14.21], [1.84, 5.26, 11.82], [11.7, 1.82, 4.76], [9.57, 9.0, 9.49], [4.8, 10.1, 15.0], [14.2, 4.32, 6.39], [14.94, 14.5, 14.01], [8.92, 0.34, 7.22], [13.37, 9.52, 10.29], [7.15, 14.64, 3.54], [3.93, 5.68, 1.1], [3.16, 2.4, 13.43], [9.97, 6.69, 0.56], [0.46, 4.83, 2.69], [2.49, 14.62, 3.89], [2.9, 4.14, 8.12], [11.63, 5.91, 10.47], [10.57, 3.81, 7.97], [3.39, 0.23, 14.29], [12.35, 7.53, 7.16], [7.94, 3.19, 5.08], [0.62, 6.9, 14.56], [13.94, 13.66, 2.9]], "Te": [[7.94, 8.0, 1.61], [2.06, 10.7, 4.19], [13.73, 4.47, 14.37], [14.22, 2.05, 7.79], [14.6, 13.39, 6.45], [9.97, 3.79, 1.61], [5.04, 0.16, 5.77], [13.63, 10.76, 6.68], [14.38, 14.33, 9.03], [14.14, 8.32, 12.49], [0.92, 14.12, 1.78], [2.86, 0.13, 7.62], [6.27, 4.41, 10.59], [9.12, 3.06, 14.26], [13.24, 4.52, 1.89], [4.98, 11.03, 4.11], [4.61, 12.32, 10.81], [12.24, 2.24, 13.63], [13.91, 12.68, 12.43], [4.92, 8.93, 2.06], [2.59, 1.81, 2.21], [8.1, 12.58, 4.68], [5.1, 7.45, 5.51], [6.47, 10.29, 11.12], [6.29, 0.73, 11.58], [5.53, 12.74, 6.54], [11.87, 12.22, 14.86], [6.83, 9.13, 6.94], [14.32, 10.49, 0.6], [2.21, 3.88, 0.17], [9.34, 12.65, 11.77], [10.79, 6.58, 12.82], [1.43, 8.75, 0.79], [5.56, 8.43, 9.35], [4.23, 2.51, 9.64], [10.48, 1.15, 2.64], [9.53, 13.36, 1.06], [10.92, 11.22, 6.22], [2.75, 7.49, 6.99], [6.33, 2.92, 7.07], [12.06, 8.34, 0.63], [10.44, 15.08, 11.1], [7.64, 11.49, 0.24], [1.01, 12.56, 10.94], [1.97, 10.18, 6.86], [9.29, 9.0, 3.88], [13.91, 10.81, 3.45], [2.34, 10.58, 12.59], [5.98, 14.21, 9.29], [8.94, 6.84, 5.52], [10.09, 11.5, 8.88], [13.06, 0.34, 0.23], [3.53, 3.44, 4.25], [1.03, 0.92, 5.64], [7.24, 13.73, 13.75], [13.49, 7.92, 3.67], [10.92, 9.89, 13.75], [8.39, 2.28, 10.72], [5.67, 0.35, 0.28], [11.05, 14.67, 8.35], [2.93, 11.94, 0.59], [5.52, 4.4, 2.62], [5.02, 13.3, 2.18], [0.91, 7.33, 3.39], [6.51, 6.36, 14.0], [8.14, 6.98, 11.89]]}}, "density": {"method": "The volume that VASP's r²SCAN+rVV10 gave after the learned potential's quench.", "known_error": "It was about 4% under the measured density in 32 chalcogenide glasses and films.", "g_per_cm3": 5.22}, "thermal_conductivity": {"method": "Calculated by the harmonic theory of Allen and Feldman, in r²SCAN+rVV10 without spin, by our plane-wave PAW DFT code. That relaxed the cell's atoms again at its volume, to 0.003 eV/Å, and found its force constants by perturbation theory, at 300 eV and Γ. They were interpolated to 4×4×4 wavevectors, with the long-ranged forces of the Born charges. A mode's diffusivity sums its couplings to the others by the heat flux, and we gave that sum's delta function a Gaussian's standard deviation of 0.28 meV, which is four spacings of the lower half of the modes. The modes have Bose–Einstein statistics, and the structure is frozen at every temperature. Anharmonicity, the long free paths of sound waves, any electrons' heat and a film's interfaces are left out.", "known_error": "It usually reads low, and it failed its check on changes. For about 35 chalcogenide glasses and films at room temperature, it gave a median of about 0.75 of the measured value, and 0.6 to 1.15 for eight in ten. Most bulk selenides read about 0.7, as did Ge₂Sb₂Te₅, the best-measured film, while one laboratory's films and two Te-rich glasses mostly read high. It followed the changes among bulk Ge–Ga–Se glasses, but among like tellurides it did worse than assuming none. Other temperatures are unchecked, and many such glasses soften or crystallise below 600 K.", "at_300_k_w_per_m_k": 0.132, "along_x_y_and_z_at_300_k_w_per_m_k": [0.133, 0.139, 0.124], "by_temperature_w_per_m_k": {"100 K": 0.125, "150 K": 0.129, "200 K": 0.131, "250 K": 0.131, "300 K": 0.132, "400 K": 0.132, "500 K": 0.132, "600 K": 0.133}}, "dielectric_response": {"method": "Perturbation theory in r²SCAN+rVV10 by our DFT code, on one shifted k-point, with the ions' part from the harmonic modes at Γ. One soft mode can dominate that part in a cell.", "known_error": "These weren't checked against measurements, and defect levels in a quenched cell's gap can inflate them. In 99 chalcogenide cells the electronic constant was a median 6% above that of a method in VASP, and the static one 9%. In this cell, the program warned that the k-points may be too few for this response.", "electronic_dielectric_constant": 15.8, "static_dielectric_constant": 31.3, "mean_born_charges_e": {"Ge": 2.92, "Se": -1.66, "Te": 0.51}}, "run_times": ["r²SCAN+rVV10 relaxation, perturbation theory with a field and Allen–Feldman sums in our DFT code (100 atoms): 3,235 s on 16 vCPUs (AMD EPYC)."]}